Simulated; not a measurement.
{"formula": "Mg2P2Se6", "space_group": "R-3", "property": "point defect", "of": {"defect": "As on Se's site"}, "method": {"name": "HSE06 supercell at one k-point, with the atoms held where r²SCAN+rVV10 left them after a search in PBEsol, and corrected for its size", "program": "VASP 6.6.1, with our DFT code for the band gap and the permittivities, and pydefect 0.10.1 for the correction", "known_error": "Only two deep acceptors' levels were checked, which were 0.06 and 0.13 eV deeper than measured."}, "notes": ["Charges from +3 to −1 were calculated, in a supercell of 50 atoms whose images lie 10.0 Å apart. There, at one mean-value k-point, away from Γ, VASP relaxed 15 defect structures with PBEsol, and then, with r²SCAN+rVV10, the best at each charge that the defect held. A relaxation stops, often at its first step in the second functional, once it is predicted to gain under 4 meV more in the first or 8 meV in the second, and that gain is counted. One that runs out of steps may have up to 50 meV left. The size correction (after Kumagai and Oba) uses a static permittivity of 5.0 to 10.5 by axis.", "Each charge's spin was chosen in PBEsol, at a k-point that splits degenerate levels, so a higher one may be the true one. Only the nearest neighbours are listed, so longer bonds may be left out.", "The remaining notes are on the crystal's structure and ground state.", "The gap in r²SCAN+rVV10 is typically 20 to 30% too narrow, by our tests."], "caution": "Some of these results are doubtful; see the notes after them.", "values": {"host_band_gap_eV": 3.01, "stable_charges": null, "transition_levels": [{"charges": "+1/0", "above_valence_band_eV": 0.42, "below_conduction_band_eV": 2.59}, {"charges": "0/-1", "above_valence_band_eV": 1.21, "below_conduction_band_eV": 1.79}]}, "structure": {"cell": {"a": 6.394, "c": 20.234}, "sites": [["Mg", "6c", 0, 0, 0.1678], ["P", "6c", 0, 0, 0.4451], ["Se", "18f", 0.0016, 0.3384, 0.2514]], "relaxed_in": "r²SCAN+rVV10", "starting_structure": "a measured one from the Crystallography Open Database"}, "ground_state": {"method": "r²SCAN+rVV10", "program": "our DFT code", "energy_above_hull_meV_per_atom": 0, "magnetic_order": "none"}, "notes_on_the_results": {"notes": ["VASP then ran HSE06 on five of the defect's structures and on the perfect cell, with the atoms held. Those are the states that were stable in r²SCAN or might become so, and the hybrid hasn't tested any other charge. The valence-band top is the perfect cell's highest level, moved by r²SCAN's step from its k-point to the true top, and the gap of 3.0 eV is HSE06's by our DFT code.", "The level (+1/0) lies 0.42 eV above the valence-band top and 2.59 eV below the conduction-band bottom. (0/−1) lies 1.21 eV above the valence-band top and 1.79 eV below the conduction-band bottom.", "At a charge of −1, it has 1 P at 2.19 Å, where Se had 1 P at 2.19 Å. At a charge of 0, with one unpaired electron and 63% of the atoms' spin on one As, it has 1 P at 2.25 Å, where Se had 1 P at 2.19 Å. At a charge of +1, with two unpaired electrons and 65% of the atoms' spin on one As, it has 1 P at 2.31 Å, where Se had 1 P at 2.19 Å.", "Where this defect's charge is +3 or +2, an atom has left its site, or a carrier lies some way off, so the defect has no clear centre. The size correction's point charge is then put at whichever of several places, among the defect's parts, makes the correction largest. One point charge describes so extended a defect only roughly, so those energies and their levels are less sure.", "HSE06 often makes so wide a gap too narrow, by a few tenths of an eV or, in the widest, by over 2 eV, so levels may lie further from one edge or both than is given, and one just inside the true gap may be missed.", "At one or more charges, the potentials at the distant atoms, on which the correction for the supercell's size is aligned, disagree among themselves. So that correction is unusually uncertain there, and the values that it's likeliest to spoil aren't given.", "With two or more holes, this defect may have a lower structure than the search found, since the atoms around it can then bond or move in more ways than were tried. So the values that this is likeliest to change aren't given, and the others are for the structures that were found."]}, "run_times": {"this_property": ["Our DFT code, r²SCAN single point, 2 runs (10 atoms): 6 s (50 k-points) and 24 s (196 k-points) on 4 vCPUs (Intel Xeon).", "Our DFT code, r²SCAN single point with band energies, 4 runs (10 atoms): from 7 s (50 k-points, bands at 45 k-points) to 22 s (50 k-points, bands at 65 k-points) on 4 vCPUs, summing to 48 s.", "Our DFT code, HSE06 single point with band energies (10 atoms, 50 k-points, bands at 4 k-points): 74 s on 16 vCPUs (AMD EPYC).", "Our DFT code, r²SCAN DFPT Γ-point phonons, permittivity and Born charges with their ground state (10 atoms, 81 k-points, further k-points of its own for the field's response): 52 s on 16 vCPUs (AMD EPYC).", "pydefect, finite-size charge corrections, 20 runs: 2 to 3 s each on 4 vCPUs, summing to 41 s.", "Its runs, timed or not, include those on the perfect crystal, and the semilocal search for the defect's structures."]}}